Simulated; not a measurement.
{"formula": "Nb2RuPd6", "space_group": "C2/m", "property": "Bader charges", "method": {"name": "r²SCAN, with Bader's analysis of the density", "program": "our DFT code", "known_error": "In our tests on over 100 crystals, our DFT code's and VASP's mean charges of an element differed by 0.01 e in the median, and by about 0.3 e at most, in perchlorates, where our DFT code's match a calculation with all the electrons."}, "notes": ["Sites are numbered by element in the order of the structure's list, and are given only where an element's atoms differ by 0.05 e or more.", "A Bader charge is not an oxidation state: in a salt it's usually smaller, and in an alloy it also counts how the atoms share the space.", "Our own script averages the atoms' charges, and gives any maximum of the density on a bond between two like atoms of a non-metal or metalloid to those atoms.", "Electrons between the atoms, as in an electride, count as an atom's unless the density has a maximum there."], "structure": {"cell": {"a": 12.023, "b": 3.841, "c": 6.263, "beta": 108.72}, "sites": [["Nb", "4i", 0.4429, 0, 0.6919], ["Ru", "2a", 0, 0, 0], ["Pd", "4i", 0.1057, 0, 0.662], ["Pd", "4i", 0.2204, 0, 0.335], ["Pd", "4i", 0.3342, 0, 1]], "relaxed_in": "r²SCAN", "starting_structure": "a calculated one from the Alexandria database"}, "values": {"mean_charges_e": {"Nb": 1.43, "Ru": -0.38, "Pd": -0.41}, "charges_of_unlike_sites_e": {"Pd1": -0.51, "Pd2": -0.41, "Pd3": -0.33}, "mean_basin_volumes_Å3": {"Nb": 12.8, "Ru": 15.6, "Pd": 16.0}}, "ground_state": {"method": "r²SCAN", "program": "our DFT code", "energy_above_hull_meV_per_atom": 76, "magnetic_order": "none"}, "run_times": {"this_property": ["Our DFT code, r²SCAN single point with Bader charges (9 atoms, 800 k-points): 31 s on 16 vCPUs (Intel Xeon)."]}}